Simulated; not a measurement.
{"formula": "Pb(SCN)2", "space_group": "C2/c", "property": "lattice thermal conductivity", "of": {"temperature_K": 600}, "method": {"name": "the phonons' Boltzmann equation with three-phonon, four-phonon and isotope scattering, and wave-like tunnelling between branches, on forces from r²SCAN+rVV10", "program": "The DFT code, phono3py 4.13 and FourPhonon 1.3, with our own scripts for the force constants", "known_error": "In our tests near 300 K, some in PBEsol, crystals that were too anharmonic for this method or had imaginary modes came out at 0.3 to 4 times the measured value."}, "notes": ["Wavevectors q are in the reciprocal axes of the conventional cell.", "The vibrations are calculated without spin–orbit coupling, which can shift them with such heavy atoms.", "The remaining notes are on the crystal's structure and ground state.", "The gap in r²SCAN+rVV10 is typically 20 to 30% too narrow, by our tests.", "With spin–orbit coupling a gap in r²SCAN+rVV10 is usually too narrow, so it needn't be nearer the real one than the gap without."], "caution": "Some of these results are doubtful; see the notes after them.", "values": {"conductivity_W_per_m_K": null}, "structure": {"cell": {"a": 9.692, "b": 6.537, "c": 8.105, "beta": 91.86}, "sites": [["Pb", "4e", 0, 0.0987, 0.25], ["C", "8f", 0.1191, 0.3643, 0.8973], ["N", "8f", 0.0568, 0.2215, 0.9438], ["S", "8f", 0.2063, 0.4422, 0.3309]], "relaxed_in": "r²SCAN+rVV10", "starting_structure": "a measured one from the Crystallography Open Database"}, "ground_state": {"method": "r²SCAN+rVV10", "program": "dft", "energy_above_hull_meV_per_atom": 250, "magnetic_order": "none"}, "notes_on_the_results": {"notes": ["The conductivity isn't settled, since at 600 K the calculated widths of its phonons are on average 42.9% of their frequencies, counting none as over 100%, and we trust this perturbation theory only up to 8%. Without four-phonon scattering, whose calculated rates are unsure once they are so high, the mean width would be 8.1%. The fitted force constants give no imaginary phonon.", "Much of the heat would pass by tunnelling between modes, which this method overestimates in a crystal of weakly bound layers, chains or molecules. The solution itself came to 0.79 W/(m K), as a mean over directions. That and the figures below may be far off, and count as no values. In our tests, crystals that were too anharmonic mostly came out at 0.4 to 0.9 times their measured conductivities, but CuI at 4 times. The force constants were fitted to the forces in 100 randomly displaced supercells, with Born charges found by perturbation theory with r²SCAN.", "By direction, the solution came to 0.70 W/(m K) along a, 1.15 along b and 0.53 along c, and its principal values are 0.33, 0.88 and 1.15. The lowest lies 35° from the normal to a and b. The lowest isn't settled, since much of it is tunnelling between modes, which this method overestimates across weakly bound layers or chains. The middle principal value, 0.88, may be too high, since 76% of it is tunnelling between modes, which this method overestimates across weakly bound chains or molecules.", "The heat capacity is 1.97 MJ/(m³ K). In displacements as large as classical thermal motion's, the cubic forces are 22% of the harmonic ones. The strongest bonds set that figure, which says little of a loosely held atom. Over all the modes, most of which carry little heat, the phonons' widths are on average 42.9% of their frequencies, and would be 8.1% without four-phonon scattering. Four-phonon collisions make 49% of the scattering of those that carry the heat.", "Half of the heat is carried by phonons below 31 cm⁻¹, and nine tenths below 114, in a spectrum that reaches 2105 and whose widest gap runs from 807 to 2053. Half is carried by free paths of over 2.8 nm, in modes that hold 0.63% of the heat capacity. Half is carried by phonons that are faster than 1.6 km/s, and half by those that live longer than 1.7 ps. These medians follow whichever modes still carry the heat, so more scattering can raise them.", "By frequency, in steps of 20 cm⁻¹ from zero, the shares of the heat are 21, 46, 16, 3, 2, 3, 2, 1 and 1%, with 4% above 180. By branch, counted from the lowest at each wavevector, the first 6 carry 25, 24, 26, 6, 2 and 2%, and the other 36 together 16%.", "These are the 8 modes with the largest shares of the heat on this mesh of 630 wavevectors, each with its number of equivalent wavevectors, its frequency, speed and lifetime, and their joint share: branch 3 at q = (0, 1/9, 0), ×2, 22 cm⁻¹, 3.7 km/s, 5.8 ps, 3.7%; branch 3 at q = (0, 0, 1/7), ×2, 21 cm⁻¹, 3.5 km/s, 5.0 ps, 3.1%; branch 3 at q = (1/5, 0, 0), ×2, 23 cm⁻¹, 3.4 km/s, 4.4 ps, 3.1%; branch 2 at q = (0, 0, 1/7), ×2, 12 cm⁻¹, 2.0 km/s, 14 ps, 3.0%; branch 3 at q = (0, 1/9, 1/7), ×4, 30 cm⁻¹, 3.4 km/s, 2.8 ps, 2.7%; branch 3 at q = (1/5, 1/9, 0), ×4, 35 cm⁻¹, 3.5 km/s, 2.2 ps, 2.7%; branch 1 at q = (0, 0, 1/7), ×2, 9 cm⁻¹, 1.6 km/s, 17 ps, 2.3%; branch 1 at q = (0, 1/9, 1/7), ×4, 16 cm⁻¹, 2.2 km/s, 5.1 ps, 2.1%. The modes nearest Γ also stand for the longer waves that the mesh misses, so their shares, and those of the lowest frequencies, depend on the mesh. The four-phonon rates are sampled at random, so the lifetime and share of a mode that is scattered mostly that way can be far off.", "It would be 36% higher without four-phonon scattering, the same with one isotope of each element, and the same by relaxation times, which treat every collision as resisting the flow. Tunnelling between modes gives 78% of it, or 0.61 W/(m K), which is left out of the shares of the heat above. Our own correction for the longest sound waves, which phono3py's mesh samples poorly, gives 3% of the conductivity. In grains of 100 nm, whose walls scatter every phonon, it is 0.78 W/(m K), or 99% as much. That includes 0.61 W/(m K) of tunnelling, which was calculated again with the walls' scattering added to the modes' widths. Of the heat in those grains, tunnelling aside, half is carried below 32 cm⁻¹ and nine tenths below 118, and the lowest three branches carry 73%. Tunnelling isn't calculated again for the mean values without four-phonon scattering and with one isotope of each element, but is held at 0.61 W/(m K).", "By the fitted force constants, the lowest optical mode at Γ is 31 cm⁻¹, moving the atoms mostly along a, with 92% of its kinetic energy on Pb; and the lowest mode of the waves that double the cell, at q = (0, 0, 1/2), is 25 cm⁻¹, moving the atoms mostly along a, with 83% of its kinetic energy on Pb and 11% on S. Under 40 cm⁻¹ the fit can be off by tens of cm⁻¹, and can hide a weak instability. A mode can be low because its atoms are heavy, so these shares needn't show which atom is held most loosely.", "At 600 K its phonons are strongly damped. Heat then also shifts their frequencies, which is left out, and can change the value by a third or more. The widths and the four-phonon share may be too high, and the conductivity too low, since the crystal has stiff bonds, with phonons up to 2105 cm⁻¹, and where such bonds swing, as in a molecular ion, this method can overstate four-phonon scattering.", "A separate calculation of its harmonic spectrum, by frozen waves, found no imaginary mode at its own wavevectors."]}, "run_times": {"this_property": ["Drawing of randomly displaced supercells: 1 s on 4 vCPUs (Intel Xeon).", "r²SCAN+rVV10 single point, 102 runs: from 5 s (56 atoms, 4 k-points) to 26 s (70 atoms, 6 k-points) on 16 vCPUs (Intel Xeon), summing to 20 min.", "r²SCAN+rVV10 single point, 2 runs (42 atoms, 4 k-points): 19 to 20 s each on 4 vCPUs (Intel Xeon).", "r²SCAN DFPT permittivity and Born charges with their ground state (14 atoms, 60 k-points, further k-points of its own for the field's response): 21 s on 16 vCPUs (Intel Xeon).", "phono3py and FourPhonon, phonon Boltzmann transport with three-phonon scattering and randomly sampled four-phonon processes, after a fit of force constants to given forces (14 atoms, 630 three-phonon q-points): 8.7 min on 16 vCPUs (AMD EPYC).", "Together these used 7.9 vCPU-hours."]}}